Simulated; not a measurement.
{"formula": "Na3LiSe2", "space_group": "P-4m2", "property": "refractive index and optical absorption", "method": {"name": "r²SCAN by independent particles, moved to HSE06's gap, without excitons, local fields, phonons or spin–orbit coupling", "program": "dft", "known_error": "In our tests on 54 crystals with direct gaps over 1.2 eV, it missed the refractive index measured below the gap by 3% on average, while Abbe numbers were about a quarter too high, and absorption near the edge was often only half the measured."}, "notes": ["The onsets share the error of HSE06's gap. In our tests on 150 semiconductors to which it gave 1 to 4 eV, HSE06 missed the measured gap by 0.3 eV on average, and was up to about 1 eV too narrow in ionic ones.", "The remaining notes are on the crystal's structure and ground state.", "The gap in r²SCAN is typically 20 to 30% too narrow, by our tests."], "caution": "Some of these results are doubtful; see the notes after them.", "structure": {"cell": {"a": 4.68, "c": 6.62}, "sites": [["Na", "1a", 0, 0, 0], ["Na", "1b", 0.5, 0.5, 0], ["Na", "1c", 0.5, 0.5, 0.5], ["Li", "1d", 0, 0, 0.5], ["Se", "2g", 0, 0.5, 0.2626]], "relaxed_in": "r²SCAN", "starting_structure": "a calculated one from the Open Quantum Materials Database"}, "values": {"refractive_index_at_long_wavelengths": 1.93, "electronic_permittivity": 3.73, "refractive_index_at_589_nm": 2.02, "birefringence_at_long_wavelengths": 0.0, "birefringence_at_589_nm": 0.0, "abbe_number": 13, "onset_of_direct_absorption_at_1_per_μm_eV": 3.22, "onset_above_band_gap_eV": 0.01, "onset_of_direct_absorption_at_10_per_μm_eV": 4.03, "direct_absorption_at_589_nm_per_μm": 0, "efficiency_of_an_ideal_solar_cell_0.5_μm_thick_by_direct_absorption_percent": 2.6}, "ground_state": {"method": "r²SCAN", "program": "dft", "energy_above_hull_meV_per_atom": 41, "magnetic_order": "none"}, "notes_on_the_results": {"notes": ["Every transition is moved up by 0.33 eV, which makes the least direct gap 3.21 eV, as in HSE06. That is also its band gap.", "The transition across r²SCAN's least direct gap, at Γ, is allowed: its Kane energy 2|p|²/m is 8.06 eV, as a mean over polarisations (8.0 across c and 8.2 along c). That is summed over the 3 transitions within about 0.03 eV of the lowest.", "Up to 10 eV, the mean ε₂, smoothed by 0.1 eV, has peaks of 6.2 at 5.6 eV and 7.1 at 7.8 eV.", "Spin–orbit coupling, which is left out, narrows the least direct gap by 0.13 eV, and may move the onsets by as much."]}, "run_times": {"this_property": ["HSE06 single point (6 atoms, 64 k-points): 9 s on 16 vCPUs (Intel Xeon).", "r²SCAN single point with independent-particle optics (6 atoms, 108 k-points, 59 bands, k·p interpolation between the k-points): 31 s on 4 vCPUs (Intel Xeon).", "r²SCAN single point with independent-particle optics (6 atoms, 108 k-points, 1 k-point for the optics, 13 empty bands): 9 s on 4 vCPUs (Intel Xeon).", "Together these used 5.1 vCPU-minutes."]}}